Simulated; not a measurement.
{"formula": "Bi3AuO6", "space_group": "Cmc2_1", "property": "refractive index and optical absorption", "method": {"name": "r²SCAN by independent particles, moved to HSE06's gap, without excitons, local fields, phonons or spin–orbit coupling", "program": "dft", "known_error": "In our tests on 54 crystals with direct gaps over 1.2 eV, it missed the refractive index measured below the gap by 3% on average, while Abbe numbers were about a quarter too high, and absorption near the edge was often only half the measured."}, "notes": ["If p, d or f levels of Bi and Au form a band edge, spin–orbit coupling mixes them, which can brighten a weak or forbidden transition, though not one that parity forbids, and can shrink the spread between polarisations.", "The onsets share the error of HSE06's gap. In our tests on 150 semiconductors to which it gave 1 to 4 eV, HSE06 missed the measured gap by 0.3 eV on average, and was up to about 1 eV too narrow in ionic ones.", "The remaining notes are on the crystal's structure and ground state.", "In our tests on compounds of Rh, Ir, Pd, Pt or Au with oxygen or a halogen, the gap in r²SCAN was typically 30 to 50% narrower than HSE06's, which may itself be too wide."], "caution": "Some of these results are doubtful; see the notes after them.", "values": {"refractive_index_at_long_wavelengths": 2.38, "electronic_permittivity": 5.67, "refractive_index_at_589_nm": 2.5, "refractive_index_at_589_nm_by_polarisation": {"along a": 2.65, "along b": 2.46, "along c": 2.39}, "birefringence_at_long_wavelengths": 0.201, "birefringence_at_589_nm": 0.261, "abbe_number": 13, "onset_of_direct_absorption_at_1_per_μm_eV": 2.91, "onset_above_band_gap_eV": 0.11, "onset_of_direct_absorption_at_10_per_μm_eV": 3.26, "direct_absorption_at_589_nm_per_μm": 0, "efficiency_of_an_ideal_solar_cell_0.5_μm_thick_by_direct_absorption_percent": 5.4}, "structure": {"cell": {"a": 8.68, "b": 13.442, "c": 5.573}, "sites": [["Bi", "4a", 0, 0.0918, 0], ["Bi", "8b", 0.2322, 0.3791, 0.049], ["Au", "4a", 0, 0.3051, 0.4354], ["O", "4a", 0, 0.1695, 0.5883], ["O", "4a", 0, 0.4269, 0.2337], ["O", "8b", 0.1529, 0.0049, 0.7595], ["O", "8b", 0.2309, 0.3059, 0.4092]], "relaxed_in": "r²SCAN", "starting_structure": "a calculated one from the Alexandria database"}, "ground_state": {"method": "r²SCAN", "program": "dft", "energy_above_hull_meV_per_atom": 54, "magnetic_order": "none"}, "notes_on_the_results": {"notes": ["Every transition is moved up by 0.89 eV, which makes the least direct gap 2.86 eV, as in HSE06. The band gap in HSE06 is 2.80 eV, and without phonons nothing is absorbed between the two.", "The transition across r²SCAN's least direct gap, at Γ, is weak: its Kane energy 2|p|²/m is 0.32 eV, as a mean over polarisations (0.97 along a, 0.00 along b and 0.00 along c). The first transition at that point whose mean Kane energy is 1 eV or more lies 1.80 eV higher.", "Some polarisation reaches 1 per μm at 2.87 eV, and at 3.15 eV all of them do, a spread of 0.28 eV. By axis, it is first reached at 2.87 eV along a, 3.12 eV along b and 3.15 eV along c.", "Up to 10 eV, the mean ε₂, smoothed by 0.1 eV, has peaks of 1.5 at 3.3 eV, 8.9 at 5.5 eV and 8.0 at 6.7 eV.", "Sunlight (AM1.5G) offers 3.1 mA/cm² above the band gap of 2.80 eV, of which a film 500 nm thick on a mirror, with no reflection at its front, absorbs 2.4 by direct transitions. With only the radiative loss of a perfect absorber with that gap, a film's efficiency would be 5.4%.", "Spin–orbit coupling, which is left out, narrows the least direct gap by 0.07 eV, and may move the onsets by as much."]}, "run_times": {"this_property": ["HSE06 single point with band energies (20 atoms, 36 k-points, bands at 4 k-points): 47 s on 16 vCPUs (AMD EPYC).", "r²SCAN single point with independent-particle optics (20 atoms, 75 k-points, 167 bands, k·p interpolation between the k-points): 2.3 min on 4 vCPUs (Intel Xeon).", "r²SCAN single point with independent-particle optics (20 atoms, 75 k-points, 1 k-point for the optics, 30 empty bands): 61 s on 4 vCPUs (Intel Xeon).", "Together these used 26 vCPU-minutes."]}}